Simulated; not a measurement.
{"compound": "Lu(phen)(acac)3", "formula": "C27H29LuN2O6", "g_per_mol": 652.5, "ligands_with_charges_guessed_from_their_bond_lengths": {"phen": "c1cnc2c(c1)ccc1cccnc12, bound by 2 N in the start", "acac": "CC(=O)C=C(C)[O-], bound by 2 O in the start"}, "crystal": "This packing is hypothetical. The start is the measured structure of Er(phen)(acac)3 (at 295 K, Neelgund et al., 2007, doi:10.1107/S0108270107000248; COD 2015783), with its Er replaced by Lu. A real crystal of the compound, if there is one, may pack or join in another way, which would probably make it less volatile. As it's used here, it's in P2_1/c and is made of molecules, with 4 C27H29LuN2O6 in a primitive cell.", "method": "Plane-wave PAW DFT in VASP 6.6.1, at 520 eV, without spin–orbit coupling. rev-vdW-DF2 relaxed the crystal, with its cell and in its starting symmetry unless a mode at Γ proved clearly unstable, and the free molecule. r²SCAN-D4, r²SCAN+rVV10 and, in all but the dearest crystals, PBE0-D4 are single points on those structures. The compound is taken to stay this crystal and to evaporate whole: melting, other crystal forms, the loss of a ligand and decomposition weren't calculated, so a value doesn't show that it can be sublimed. Each molecule is in a cube that keeps it over 9 Å from its images, with a dipole correction. The crystal's k-mesh is 2×2×1 for its energies, in a primitive cell of 9.3×14.0×20.7 Å, and repeats over at least 10.5 Å for its relaxation. PBE0's exact exchange is cut off at 7 Å in both phases. No larger or smaller molecule was tried in the vapour. Its vibrations weren't calculated, so it has no vapour pressure, and the crystal's stability is untested.", "known_errors": ["In a check against measurements, rev-vdW-DF2 met our marks for enthalpies and temperatures, but missed our mark for changes between like compounds. They're mostly halides, carbonyls, cyclopentadienyls and β-diketonates, with no amide or alkoxide. Some vibrations, single points and gases' shapes were redone after its first scores.", "On 69 measured crystals the enthalpy's mean error was 13% in rev-vdW-DF2, 13% in r²SCAN-D4, 19% in r²SCAN+rVV10 and 11% in PBE0-D4, with biases of +8%, +3%, +17% and +3%. Part of that is the measurements', as two of one compound differ by 13% on average, in the 39 that have several. In rev-vdW-DF2 the change between 92 like pairs was off by 14 kJ/mol (81% of its mean size), with the right sign in 40 of the 53 changes of 10 kJ/mol or more.", "On 29, the kelvins at which a measured pressure is reached were off by 8%, 12%, 8% and 12%, in that order of methods, and the pressures by a mean 1.0, 1.6, 1.0 and 1.7 powers of ten. For the 16 metal-organics, hypothetical packings included, log10 of the calculated pressure over the measured one averaged +1.2, +1.9, +0.1 and +2.4, and 9 M(acac)3's entropies of sublimation were 12 to 20% too high, which r²SCAN+rVV10's high enthalpies offset.", "Hypothetical packings were off by 24% in 25 enthalpies and 15% in 6 temperatures, in rev-vdW-DF2. The worst temperature, ZrBr4's, was off by -44%.", "A second DFT program, our DFT code, repeated 44 early crystals' static energies on the same structures. It differed by a mean 1.5% in r²SCAN+rVV10, but was always lower in rev-vdW-DF2: by 4 to 7% for compounds with carbon, and by up to 18% for halides.", "In small crystals, 680 eV (six tested) or finer grids (five) moved the static energies by 0.6% at most. Another 3 Å on the least vacuum and the mesh's least repeat (eleven) moved them by up to 0.3%, or 2% in SbI3. A larger cell for the vibrations moved six crystals' entropies by up to 1.6%, and their lowest optical modes by up to 7%, but in 39 whose first cell had forces of over 0.04 eV/Å it moved the entropy by up to 6%, and in 17 of those a low mode by 10 to 58%. ", "For a random 30 early molecules of over 35 atoms, a longer search of the gas's shapes, from another seed, gained at most 0.6 kJ/mol (0.3% of the static energy). "], "spin": {"net_unpaired_electrons": "0", "about": "No other spin of the crystal's own molecule was calculated. The 4f shell of Lu is held in the core, and isn't counted."}, "sublimation": [{"change": "Lu(phen)(acac)3, crystal → Lu(phen)(acac)3, gas", "static_energy_kJ_per_mol": {"rev-vdW-DF2": 191.7, "r²SCAN-D4": 182.0, "r²SCAN+rVV10": 202.1, "PBE0-D4": 179.8, "range": "22.3 kJ/mol, 12% of their mean size"}, "enthalpy_at_298_K_kJ_per_mol_guessed_as_2RT_less": {"rev-vdW-DF2": 186.8, "r²SCAN-D4": 177.1, "r²SCAN+rVV10": 197.1, "PBE0-D4": 174.9, "range": "22.2 kJ/mol, 12% of their mean size"}}], "parts_of_the_first_static_energy_kJ_per_mol": {"parting_the_rigid_molecules_in_rev-vdW-DF2": 205.4, "their_relaxing_in_the_gas_in_rev-vdW-DF2": -13.7, "the_D4_term_of_r²SCAN-D4": 103.9, "the_D4_term_of_PBE0-D4": 172.6}, "in_rev-vdW-DF2": {"mean_bonds_Å": {"relaxed_crystal": {"Lu–O": 2.269, "Lu–N": 2.483}, "gas": {"Lu–O": 2.254, "Lu–N": 2.525}}, "crystal": {"density_g_per_cm3": 1.613, "short_contacts_between_molecules_Å": {"O···H": 2.23, "C···H": 2.56, "H···H": 2.23, "Lu···C": 4.05}, "space_group": "P2_1/c", "hall_symbol": "-P 2ybc", "cell_Å_and_degrees": [9.334, 20.717, 15.875, 90.0, 118.933, 90.0], "fractional_sites": "Lu 0.2219 0.6516 0.1507; O 0.1657 0.5449 0.1501; O 0.2525 0.6098 0.0303; O 0.2413 0.6364 0.2968; O 0.4767 0.6075 0.2423; O 0.1477 0.7464 0.1933; O 0.3918 0.7275 0.1455; N 0.9307 0.6441 0.1043; N 0.0364 0.7091 0.9965; C 0.5484 0.7303 0.9341; C 0.6009 0.7620 0.8789; C 0.6070 0.6550 0.0695; C 0.8222 0.7837 0.8374; C 0.7174 0.6146 0.1405; C 0.9821 0.7735 0.8574; C 0.2670 0.4963 0.0536; C 0.4686 0.5662 0.3800; C 0.2898 0.8295 0.1612; C 0.6572 0.6897 0.0120; C 0.7660 0.7554 0.8970; C 0.8782 0.6103 0.1554; C 0.0854 0.7364 0.9387; C 0.8226 0.6831 0.0331; C 0.8783 0.7171 0.9754; C 0.2069 0.4949 0.1199; C 0.2750 0.5527 0.0073; C 0.3243 0.5973 0.3656; C 0.5376 0.5731 0.3188; C 0.1684 0.8060 0.1820; C 0.3986 0.7895 0.1477; C 0.1813 0.4302 0.1546; C 0.3021 0.5478 0.9210; C 0.2584 0.5833 0.4339; C 0.6960 0.5380 0.3445; C 0.0534 0.8529 0.1923; C 0.5328 0.8199 0.1337; H 0.4209 0.7346 0.9183; H 0.5181 0.7923 0.8189; H 0.4825 0.6599 0.0581; H 0.7364 0.8121 0.7753; H 0.6790 0.5870 0.1845; H 0.0305 0.7932 0.8122; H 0.2927 0.4503 0.0301; H 0.5325 0.5358 0.4436; H 0.3036 0.8817 0.1586; H 0.9689 0.5787 0.2104; H 0.2130 0.7277 0.9578; H 0.1911 0.4356 0.2262; H 0.2700 0.3939 0.1575; H 0.0574 0.4121 0.1044; H 0.3543 0.5929 0.9109; H 0.1822 0.5402 0.8561; H 0.3810 0.5069 0.9262; H 0.2158 0.6279 0.4523; H 0.3492 0.5595 0.5003; H 0.1510 0.5511 0.3973; H 0.6769 0.5058 0.2845; H 0.7404 0.5094 0.4107; H 0.7914 0.5733 0.3541; H 0.0579 0.8457 0.2623; H 0.9269 0.8420 0.1362; H 0.0813 0.9036 0.1854; H 0.6510 0.7972 0.1827; H 0.5419 0.8723 0.1463; H 0.5104 0.8109 0.0597"}, "gas": {"Lu(phen)(acac)3": {"search": "The learned potential OrbMol-v2 relaxed 16 shaken starts, with any groups turned, and no other isomer tried. DFT relaxed the shape that it has in the crystal's start, and the potential's lowest. They ended within 0.3 kJ/mol.", "ligand_atoms_at_bonding_distance": "Lu has 2 N and 6 O", "dipole_D": 6.02, "structure_Å": "Lu 0.460 0.298 -0.261; O -0.787 0.870 -2.073; O -0.353 2.339 0.222; O 1.267 -1.047 -1.863; O 1.939 1.576 -1.334; O 1.001 -1.625 0.841; O 1.868 0.925 1.374; N -1.430 -1.353 -0.474; N -1.045 0.106 1.764; C -3.671 -3.154 1.892; C -3.476 -2.417 3.024; C -3.180 -3.541 -0.531; C -2.373 -0.479 4.161; C -2.501 -3.143 -1.665; C -1.517 0.600 4.068; C -0.963 3.234 -1.894; C 2.413 0.414 -3.351; C 2.235 -0.970 2.762; C -2.999 -2.823 0.671; C -2.593 -1.290 3.026; C -1.631 -2.039 -1.594; C -0.870 0.859 2.845; C -2.103 -1.722 0.642; C -1.898 -0.945 1.837; C -1.050 2.010 -2.586; C -0.659 3.330 -0.522; C 1.860 -0.823 -2.973; C 2.442 1.542 -2.505; C 1.558 -1.905 1.953; C 2.390 0.385 2.406; C -1.491 2.003 -4.033; C -0.702 4.681 0.156; C 1.957 -1.998 -3.921; C 3.112 2.812 -2.976; C 1.468 -3.348 2.398; C 3.221 1.294 3.284; H -4.351 -4.010 1.896; H -3.998 -2.672 3.950; H -3.858 -4.399 -0.549; H -2.886 -0.714 5.098; H -2.623 -3.672 -2.612; H -1.331 1.251 4.924; H -1.219 4.148 -2.430; H 2.899 0.486 -4.324; H 2.707 -1.323 3.679; H -1.067 -1.697 -2.463; H -0.189 1.705 2.723; H -0.687 1.564 -4.645; H -1.731 3.005 -4.412; H -2.373 1.351 -4.140; H 0.295 4.899 0.572; H -1.405 4.641 1.003; H -0.997 5.491 -0.524; H 2.403 -2.854 -3.391; H 2.546 -1.774 -4.820; H 0.942 -2.303 -4.225; H 2.365 3.621 -2.986; H 3.558 2.715 -3.975; H 3.890 3.101 -2.252; H 1.882 -3.996 1.609; H 0.406 -3.623 2.514; H 1.995 -3.538 3.343; H 4.049 1.706 2.687; H 3.627 0.782 4.166; H 2.607 2.150 3.605"}}}, "run_times": ["r²SCAN single point on a molecule, to choose its spin, in VASP (65 atoms): 161 s on 16 vCPUs (Intel Xeon).", "rev-vdW-DF2 relaxation of a crystal and its cell in VASP (260 atoms): 3,666 s on 32 vCPUs (Intel Xeon).", "single points on a crystal, up to r²SCAN+rVV10, in VASP (260 atoms): 3,129 s on 32 vCPUs (Intel Xeon).", "single points on a crystal, up to PBE0, in VASP (260 atoms): 23,050 s on 32 vCPUs (AMD EPYC).", "rev-vdW-DF2 single point on a molecule in its crystal's shape, in VASP (65 atoms): 264 s on 16 vCPUs (AMD EPYC).", "a search of a molecule's shapes, with the learned potential OrbMol-v2 (65 atoms): 149 s on 8 vCPUs (AMD EPYC).", "rev-vdW-DF2 relaxation of a molecule in VASP, 2 runs (65 atoms): 1,592 to 2,736 s each on 16 vCPUs (AMD EPYC).", "single points on a molecule, up to r²SCAN+rVV10, in VASP (65 atoms): 1,384 s on 16 vCPUs (AMD EPYC).", "single points on a molecule, up to PBE0, in VASP (65 atoms): 618 s on 16 vCPUs (AMD EPYC)."]}